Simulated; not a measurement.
{"formula": "LaGaO3", "space_group": "Pnma", "property": "relaxed structure and formation energy", "method": {"name": "r²SCAN", "program": "dft", "known_error": "On oxides and halides in our tests, it missed measured formation enthalpies by 0.07 eV per atom and volumes by 1% on average. Its competing phases and elements may have used one too. Put on one zero, their energies agreed within 0.13 meV per atom in nine of ten, but about one magnetic run in fifty ended in another state."}, "notes": ["A learned potential took the relaxation's first steps, and DFT finished it. No distortion of lower symmetry was looked for, except any that an order of spins or orbitals brings, so the crystal may be unstable against one.", "The hull is built from a list of measured and predicted phases of these elements, in the same method. Most of those were relaxed by a learned potential and then loosely by DFT, which in a few left the potential's cell as it was.", "A label such as O1 counts that element's sites, in the structure's order.", "The formation energy is relative to double hcp La, α-Ga and O₂ molecules.", "The gap in r²SCAN is typically 20 to 30% too narrow, by our tests."], "values": {"formation_energy_eV_per_atom": -2.966, "energy_above_hull_meV_per_atom": 0, "cohesive_energy_eV_per_atom": 6.02, "band_gap_eV": 4.39, "gap_is_direct": false, "least_direct_gap_eV": 4.51, "density_g_per_cm3": 7.21, "volume_Å3_per_atom": 11.82, "magnetic_order": "none", "dimensions_of_bonding": 3, "is_polar": false, "nearest_neighbours_Å": {"Ga–O": 1.98, "La–O": 2.41}, "neighbours": {"La": "9 O at 2.41 to 2.94 Å [3 more O at 3.12 to 3.16 Å]", "Ga": "6 O at 1.98 Å [GaO₆ octahedron]", "O1": "2 Ga at 1.98 Å (158° apart) and 3 La (1 at 2.41, 1 at 2.62 and 1 at 2.94 Å)", "O2": "2 Ga at 1.98 Å (160° apart) and 3 La (1 at 2.47, 1 at 2.62 and 1 at 2.81 Å)"}, "shortest_distances_of_other_pairs_Å": {"La–Ga": 3.28, "La–La": 3.86, "Ga–Ga": 3.89}, "lowest_mixture_of_other_formulas": [{"formula": "La3Ga5O12", "space_group": "Ia-3d", "share_of_atoms": 0.571, "formation_energy_eV_per_atom": -2.747, "structure_is_from": "the Materials Project"}, {"formula": "La4Ga2O9", "space_group": "P2_1/c", "share_of_atoms": 0.429, "formation_energy_eV_per_atom": -3.22, "structure_is_from": "the Materials Project"}], "energy_above_that_mixture_meV_per_atom": -16}, "measured": ["Measured at an unlisted temperature: a = 5.490 Å, b = 7.771 Å and c = 5.523 Å (Vasylechko et al., Materials Research Bulletin 35, 333, 2000; COD 1526869). The relaxed volume is 0.3% larger. In the measured cell, the relaxed fractional coordinates put every atom within 0.08 Å of its measured place.", "The measured bulk modulus is 172 GPa, from the unit cell's compression (quoted by Ardit, Journal of Physics and Chemistry of Solids, 2015).", "The measured hardness is about 8 GPa, a Vickers hardness, by indentation, on single crystals (Pathak et al., Journal of the European Ceramic Society, 2008).", "The measured static permittivity is 27, by microwave measurement, on a polycrystal (Zheng et al., Journal of Materials Science, 2005).", "The measured quadrupole coupling of its Ga atoms is 2 MHz, for ⁶⁹Ga, by solid-state NMR, on a powder (Ash and Grandinetti, Magnetic Resonance in Chemistry, 2006).", "The measured isotropic chemical shift of its Ga atoms is 56.1 ppm, relative to aqueous Ga(NO₃)₃, by magic-angle-spinning NMR, on a powder (Ash and Grandinetti, Magnetic Resonance in Chemistry, 2006).", "Measured: band gap 4.4 eV (orthorhombic perovskite).", "Measured: band gap 4.4 eV.", "Measured: density 7.208 g/cm³ (perovskite, from unit-cell volume).", "Measured: volume 11.74 Å³/atom (diffraction).", "Measured: volume 11.78 Å³/atom (diffraction)."], "structure": {"cell": {"a": 5.501, "b": 7.782, "c": 5.523}, "sites": [["La", "4c", 0.0203, 0.25, 0.4947], ["Ga", "4a", 0, 0, 0], ["O", "4c", -0.0086, 0.25, 0.9307], ["O", "8d", 0.2262, 0.5371, 0.7267]], "relaxed_in": "r²SCAN", "before_relaxation": {"source": "a measured one from the Crystallography Open Database", "space_group": "Pnma", "cell": {"a": 5.49, "b": 7.771, "c": 5.523}, "sites": [["La", "4c", 0.0175, 0.25, 0.4964], ["Ga", "4a", 0, 0, 0], ["O", "4c", 0.005, 0.25, 0.9335], ["O", "8d", 0.219, 0.5371, 0.72]]}}, "notes_on_the_results": {"notes": ["Through its 9 O, La shares faces with 2 Ga, edges with 6 La and 6 Ga, and corners with 6 La. Through its 6 O, Ga shares faces with 2 La, edges with 6 La, and corners with 6 Ga (Ga–O–Ga 158 to 160°).", "Another structure of this formula, one from the Materials Project in space group R-3c, lies 1 meV per atom above the crystal, which counts as a tie, and has nearly the same volume.", "The relaxed crystal is itself among the listed phases, one from the Materials Project, and the Materials Project or the COD lists a sample in its space group.", "No moments survive from a start with parallel spins.", "The band gap is indirect, from the zone-boundary point k = (0.5, 0, 0.5) to Γ. The least direct gap lies at Γ. Here k is in the reciprocal axes of the conventional cell."]}, "run_times": {"relaxation_and_ground_state": ["r²SCAN single point, 2 runs (20 atoms): 9 s (150 k-points) and 20 s (36 k-points, spin-polarised) on 4 vCPUs (AMD EPYC).", "r²SCAN relaxation (20 atoms, 36 k-points, 5 steps): 19 s on 4 vCPUs (AMD EPYC).", "r²SCAN single point with band energies (20 atoms, 36 k-points, bands at 71 k-points): 6 s on 16 vCPUs (AMD EPYC).", "r²SCAN single point with band energies (20 atoms, 36 k-points, bands at 19 k-points): 7 s on 4 vCPUs (AMD EPYC).", "Together these used 5.3 vCPU-minutes."]}}